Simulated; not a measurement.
{"material": "amorphous SiO₂/largely crystalline HfO₂ with an oxide layer of 50% Ge and 50% La", "family": "dipole layers between amorphous silica and largely crystalline hafnia", "design": {"dopant": "Ge", "codopant": "La", "share": 50}, "added_cations_1e14_per_cm2": {"Ge": 3.63, "La": 3.63}, "method": "Learned potentials made this structure. NEP89 quenched the two films, and PET-MAD relaxed them, and then, with every mass set to 25 u, melted the middle of the stack at 5000 K, held it at 3200 K for 4.5 ps, cooled it to 1400 K in 9 ps and then to 100 K, and relaxed it. r²SCAN at 500 eV (PAW, Γ point, dipole correction) then relaxed it for up to 12 steps, towards 0.12 eV/Å. Atoms tagged 0 stayed where the potentials put them, and those tagged 2 moved as one body. The undoped stacks' and crystalline oxides' values were calculated beforehand in the DFT code, with the same PAW files. A threshold shift is the vacuum step of a blank, which is the same stack with a layer of HfO₂, less this stack's.", "check_against_measurements": "This method missed its check: for six elements, differences between mean shifts were 0.32 V off, where 0.25 was allowed and predicting no change gives 0.44. That supports a large change's direction, and not its size. The other quantities are unchecked. No measured shift was compared for Ge.", "limits": "There is no silicon channel, gate metal or fixed charge, and the layer was put at the interface by hand. The potentials have no explicit long-range electrostatics. PET-MAD's energies favour large dipoles more than r²SCAN's do, so it probably exaggerates differences between layers. The slab's free faces can set its gap. The melt's height is fixed by an assumed volume for each oxide, which the added thickness mostly repeats.", "note": "This is one small glass. Its step scatters from glass to glass by 0.6 to 1.2 V, depending on the layer, so only the mean of many is a prediction. A state's shares are as the DFT code divides it among the atoms, and another division would give other shares.", "zero_of_the_shifts": "The blank only adds HfO₂ to HfO₂, which should shift nothing, yet its vacuum step lies 0.26 ± 0.05 V from that of the stack with no layer, for an unknown cause. So the zero of these shifts is unsure by about that much, and those from the blank were mostly more negative than the measured ones.", "threshold_shift_of_all_cells_V": {"mean": -0.325, "standard_error": 0.071, "cells": 128, "mean_from_the_stack_with_no_layer": -0.06}, "r2SCAN": {"vacuum_step_hafnia_less_silica_eV": -1.156, "slab_gap_eV": 3.676, "highest_filled_state_shares": {"O": 0.92, "Si": 0.0, "Hf": 0.07, "Ge": 0.0, "La": 0.0}, "lowest_empty_state_shares": {"O": 0.45, "Si": 0.0, "Hf": 0.54, "Ge": 0.01, "La": 0.0}, "threshold_shift_V": -0.847, "largest_force_left_eV_per_angstrom": 0.107, "dopants": {"Ge": {"effective_coordination_number": 4.18, "oxygen_bond_angstrom": 1.786, "share_of_its_oxygens_on_Si": 0.25, "share_of_its_oxygens_on_Hf": 0.62}, "La": {"effective_coordination_number": 5.57, "oxygen_bond_angstrom": 2.444, "share_of_its_oxygens_on_Si": 0.62, "share_of_its_oxygens_on_Hf": 0.46}}, "Si_O_Si_bridges": 40, "oxygens_on_one_Si": 16, "O_O_bonds": 0}, "structure_from_the_learned_potentials": {"cell_angstrom": [10.5, 10.5, 30.0], "elements": "O O Si O Si Si Si O O O O Si O O O O O O O Si O Si O Si O Si Si O O Si O Si O O O O O Si O O Si O Si Si O O Si O O O O Si Si O O O Si O Si O O O O O O O O Si O Si Si O Hf O O Hf O Hf O O Hf O Hf O O O O O Hf Hf O O Hf O O O O Hf O O Hf O O O O O O O Hf Hf O O O O Hf O Hf O Hf Hf O O Hf Hf Hf O O Hf O O Hf O Hf O O O O Hf O Hf O O O O Ge La Ge La O O O O O O O O O O O O Ge O Ge La O La", "tags": "0111000110110110100101010110110110111100010001011111101100011000100111012211111112222121122112112121121111221221212222211222112122222111221121211111111111111111111111", "positions_angstrom": [[1.367, 3.552, 9.239], [0.524, 4.057, 11.56], [6.885, 4.885, 9.805], [6.559, 2.568, 15.227], [2.68, 0.043, 7.444], [1.785, 3.06, 7.742], [7.221, 2.867, 6.127], [2.116, 5.83, 10.543], [9.144, 9.161, 11.249], [1.906, 1.447, 7.675], [6.746, 9.483, 11.898], [5.01, 6.602, 15.163], [5.672, 4.278, 8.83], [4.687, 2.822, 13.237], [5.61, 6.887, 13.614], [3.459, 10.0, 8.79], [3.298, 10.171, 16.191], [0.466, 3.497, 6.817], [2.461, 7.602, 8.769], [1.805, 0.194, 15.825], [6.526, 1.433, 5.726], [2.45, 7.084, 11.543], [8.234, 2.994, 7.48], [7.755, 9.926, 10.757], [9.153, 5.465, 6.75], [6.647, 5.952, 12.686], [7.034, 2.161, 11.136], [6.089, 9.77, 6.96], [8.049, 1.031, 10.65], [6.308, 2.961, 13.735], [8.081, 5.749, 9.068], [0.242, 9.292, 11.114], [9.205, 3.717, 13.559], [5.876, 3.805, 6.34], [1.782, 0.006, 14.152], [1.086, 8.065, 11.826], [8.087, 6.538, 13.171], [1.824, 4.249, 10.618], [10.291, 7.312, 8.063], [7.688, 7.738, 7.538], [4.943, 3.433, 7.651], [5.4, 1.996, 10.845], [8.811, 6.591, 7.87], [9.366, 3.856, 6.597], [3.839, 0.305, 6.296], [3.59, 8.101, 10.902], [5.399, 0.698, 6.692], [3.171, 3.521, 11.215], [8.6, 2.24, 17.885], [6.583, 4.487, 13.317], [1.191, 2.419, 13.37], [0.219, 3.744, 13.108], [8.556, 5.335, 17.387], [5.242, 8.067, 8.75], [7.513, 3.576, 10.525], [1.384, 1.698, 16.224], [3.756, 8.474, 9.321], [8.5, 3.417, 5.208], [6.584, 8.789, 8.127], [6.357, 5.84, 11.072], [9.752, 7.332, 15.196], [1.533, 9.385, 7.147], [3.312, 3.668, 7.44], [7.314, 9.8, 9.176], [1.492, 10.16, 21.039], [0.505, 9.265, 9.54], [5.182, 1.82, 7.883], [1.677, 0.935, 12.833], [10.009, 4.911, 16.871], [4.119, 2.315, 11.775], [1.046, 8.33, 8.326], [0.677, 0.2, 11.81], [8.444, 9.62, 23.258], [4.946, 0.555, 24.785], [1.015, 7.165, 17.242], [1.317, 5.4, 18.023], [1.113, 3.237, 18.769], [7.717, 0.483, 17.847], [8.317, 9.587, 21.164], [3.371, 8.893, 19.629], [9.909, 8.53, 17.32], [10.191, 5.488, 22.976], [1.44, 4.368, 23.262], [3.194, 0.232, 22.973], [3.192, 5.479, 22.967], [10.218, 8.19, 19.517], [10.194, 0.237, 22.965], [5.521, 10.364, 14.535], [9.551, 3.243, 19.419], [6.694, 6.955, 24.358], [1.442, 0.554, 24.786], [9.568, 10.252, 18.439], [6.731, 5.31, 20.341], [1.439, 2.996, 24.736], [5.298, 9.95, 21.197], [6.686, 8.893, 18.66], [4.939, 2.997, 24.74], [9.128, 5.507, 14.628], [3.192, 2.953, 22.78], [7.863, 4.539, 18.637], [6.622, 8.484, 20.676], [8.441, 5.807, 24.792], [7.941, 6.88, 20.664], [3.742, 3.043, 18.482], [2.925, 5.58, 19.442], [1.488, 4.118, 21.248], [10.192, 8.21, 22.779], [6.693, 8.208, 22.775], [10.064, 10.22, 20.357], [10.194, 6.958, 24.364], [4.943, 5.806, 24.781], [5.296, 6.894, 20.901], [10.194, 2.961, 22.778], [6.824, 1.285, 19.661], [3.194, 6.952, 24.355], [3.193, 8.205, 22.771], [10.194, 1.704, 24.36], [6.695, 0.236, 22.968], [6.694, 1.702, 24.363], [3.092, 3.585, 20.372], [8.312, 4.232, 21.073], [8.444, 0.554, 24.786], [1.443, 9.619, 23.257], [3.193, 1.702, 24.364], [10.097, 6.722, 20.824], [3.801, 1.446, 20.561], [8.442, 8.249, 24.732], [3.254, 7.212, 20.654], [4.942, 8.247, 24.729], [8.445, 2.996, 24.734], [4.942, 4.364, 23.261], [6.694, 5.483, 22.97], [8.443, 4.371, 23.264], [5.927, 6.085, 18.464], [5.039, 5.024, 15.511], [10.282, 5.346, 19.424], [1.445, 8.248, 24.73], [4.944, 9.618, 23.257], [5.112, 3.957, 20.976], [5.773, 1.495, 21.158], [1.445, 5.806, 24.787], [2.242, 4.198, 16.704], [6.688, 2.957, 22.783], [8.401, 6.977, 17.677], [6.636, 7.453, 17.666], [7.245, 9.057, 14.113], [2.839, 0.049, 19.905], [1.514, 7.689, 14.684], [6.058, 7.596, 16.016], [5.844, 0.863, 17.185], [7.136, 2.015, 12.741], [8.232, 9.54, 16.418], [0.715, 5.001, 14.091], [7.689, 5.125, 16.029], [2.791, 6.505, 12.975], [3.936, 2.272, 15.912], [2.159, 0.762, 18.481], [1.452, 6.97, 21.299], [9.721, 1.626, 20.428], [3.498, 6.987, 15.458], [4.736, 0.674, 15.83], [3.111, 1.086, 12.087], [2.294, 2.454, 17.579], [5.823, 3.473, 17.144], [0.735, 9.564, 16.206], [3.03, 4.212, 14.611]]}, "structure_after_r2SCAN": {"cell_angstrom": [10.5, 10.5, 30.0], "elements": "O O Si O Si Si Si O O O O Si O O O O O O O Si O Si O Si O Si Si O O Si O Si O O O O O Si O O Si O Si Si O O Si O O O O Si Si O O O Si O Si O O O O O O O O Si O Si Si O Hf O O Hf O Hf O O Hf O Hf O O O O O Hf Hf O O Hf O O O O Hf O O Hf O O O O O O O Hf Hf O O O O Hf O Hf O Hf Hf O O Hf Hf Hf O O Hf O O Hf O Hf O O O O Hf O Hf O O O O Ge La Ge La O O O O O O O O O O O O Ge O Ge La O La", "tags": "0111000110110110100101010110110110111100010001011111101100011000100111012211111112222121122112112121121111221221212222211222112122222111221121211111111111111111111111", "positions_angstrom": [[1.367, 3.552, 9.239], [0.43, 4.126, 11.518], [6.864, 4.913, 9.807], [6.464, 2.676, 15.22], [2.68, 0.043, 7.444], [1.785, 3.06, 7.742], [7.221, 2.867, 6.127], [2.024, 5.888, 10.521], [9.101, 9.195, 11.235], [1.906, 1.447, 7.675], [6.676, 9.52, 11.866], [4.896, 6.698, 15.105], [5.672, 4.278, 8.83], [4.592, 2.848, 13.233], [5.5, 6.956, 13.557], [3.459, 10.0, 8.79], [3.162, 10.27, 16.188], [0.466, 3.497, 6.817], [2.461, 7.602, 8.769], [1.679, 0.284, 15.784], [6.526, 1.433, 5.726], [2.399, 7.114, 11.539], [8.234, 2.994, 7.48], [7.71, 9.961, 10.754], [9.153, 5.465, 6.75], [6.545, 6.016, 12.647], [6.96, 2.201, 11.142], [6.089, 9.77, 6.96], [7.972, 1.07, 10.653], [6.206, 3.024, 13.72], [8.081, 5.749, 9.068], [0.197, 9.329, 11.102], [9.075, 3.807, 13.492], [5.876, 3.805, 6.34], [1.695, 0.088, 14.113], [1.055, 8.123, 11.838], [7.983, 6.59, 13.138], [1.754, 4.305, 10.61], [10.291, 7.312, 8.063], [7.688, 7.738, 7.538], [4.943, 3.433, 7.651], [5.322, 2.061, 10.833], [8.811, 6.591, 7.87], [9.366, 3.856, 6.597], [3.839, 0.305, 6.296], [3.562, 8.109, 10.902], [5.399, 0.698, 6.692], [3.103, 3.615, 11.247], [8.451, 2.338, 17.842], [6.437, 4.545, 13.251], [1.068, 2.483, 13.315], [0.096, 3.813, 13.063], [8.425, 5.427, 17.342], [5.242, 8.067, 8.75], [7.471, 3.613, 10.552], [1.247, 1.785, 16.17], [3.756, 8.474, 9.321], [8.5, 3.417, 5.208], [6.584, 8.789, 8.127], [6.301, 5.903, 11.024], [9.642, 7.416, 15.15], [1.533, 9.385, 7.147], [3.312, 3.668, 7.44], [7.314, 9.8, 9.176], [1.383, 10.214, 20.995], [0.505, 9.265, 9.54], [5.182, 1.82, 7.883], [1.582, 1.008, 12.79], [9.882, 5.007, 16.835], [4.039, 2.377, 11.762], [1.046, 8.33, 8.326], [0.59, 0.256, 11.771], [8.348, 9.63, 23.207], [4.85, 0.565, 24.734], [0.899, 7.25, 17.193], [1.191, 5.486, 17.985], [0.951, 3.335, 18.685], [7.597, 0.579, 17.777], [8.229, 9.628, 21.115], [3.258, 8.963, 19.58], [9.792, 8.61, 17.262], [10.096, 5.498, 22.926], [1.344, 4.378, 23.211], [3.098, 0.242, 22.923], [3.097, 5.489, 22.916], [10.154, 8.272, 19.47], [10.098, 0.247, 22.915], [5.411, 10.464, 14.542], [9.418, 3.334, 19.376], [6.598, 6.965, 24.308], [1.346, 0.564, 24.736], [9.4, 10.305, 18.399], [6.623, 5.371, 20.307], [1.344, 3.006, 24.686], [5.192, 9.978, 21.155], [6.55, 8.954, 18.605], [4.843, 3.007, 24.689], [9.027, 5.582, 14.601], [3.096, 2.963, 22.729], [7.739, 4.636, 18.593], [6.53, 8.544, 20.619], [8.345, 5.817, 24.742], [7.84, 6.931, 20.609], [3.601, 3.103, 18.421], [2.814, 5.635, 19.398], [1.38, 4.131, 21.191], [10.097, 8.22, 22.729], [6.597, 8.218, 22.725], [9.956, 10.308, 20.302], [10.098, 6.968, 24.314], [4.848, 5.816, 24.731], [5.196, 6.953, 20.854], [10.098, 2.971, 22.728], [6.748, 1.305, 19.652], [3.098, 6.962, 24.304], [3.098, 8.215, 22.72], [10.099, 1.714, 24.309], [6.599, 0.246, 22.918], [6.598, 1.712, 24.313], [2.992, 3.644, 20.318], [8.192, 4.263, 21.021], [8.349, 0.564, 24.735], [1.347, 9.629, 23.207], [3.098, 1.712, 24.314], [10.008, 6.825, 20.779], [3.709, 1.486, 20.492], [8.347, 8.259, 24.681], [3.153, 7.275, 20.591], [4.847, 8.257, 24.678], [8.35, 3.006, 24.683], [4.847, 4.374, 23.21], [6.598, 5.493, 22.919], [8.348, 4.381, 23.213], [5.79, 6.15, 18.419], [4.901, 5.126, 15.458], [10.181, 5.427, 19.407], [1.35, 8.258, 24.68], [4.849, 9.628, 23.207], [5.012, 3.995, 20.926], [5.671, 1.524, 21.119], [1.35, 5.816, 24.737], [2.114, 4.3, 16.652], [6.592, 2.967, 22.732], [8.27, 7.068, 17.632], [6.5, 7.513, 17.619], [7.132, 9.152, 14.099], [2.714, 0.117, 19.845], [1.426, 7.79, 14.648], [5.962, 7.663, 15.96], [5.692, 0.97, 17.184], [7.045, 2.06, 12.748], [8.107, 9.646, 16.344], [0.598, 5.061, 14.047], [7.568, 5.228, 15.979], [2.714, 6.499, 12.961], [3.81, 2.367, 15.854], [1.975, 0.859, 18.464], [1.369, 7.001, 21.271], [9.651, 1.708, 20.359], [3.41, 7.148, 15.424], [4.598, 0.771, 15.82], [3.008, 1.158, 12.032], [2.133, 2.548, 17.533], [5.677, 3.581, 17.117], [0.598, 9.659, 16.145], [2.909, 4.275, 14.546]]}, "run_times": ["melt and quench of 2 cells with the learned potential PET-MAD, 64 runs (166 atoms): 2,904 to 7,029 s each on 4 vCPUs (AMD EPYC, Intel Xeon).", "r²SCAN relaxation, 128 runs (166 atoms): 100 to 1,535 s each on 16 vCPUs (AMD EPYC, Intel Xeon).", "HSE06 single point, 4 runs (166 atoms): 404 to 807 s each on 16 vCPUs (AMD EPYC, Intel Xeon)."]}